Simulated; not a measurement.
{"formula": "Sc2HfAg", "space_group": "P4/mmm", "property": "relaxed structure and formation energy", "method": {"name": "r²SCAN", "program": "dft", "known_error": "On alloys and other crystals with few anions or none in our tests, it missed measured formation enthalpies by 0.05 eV per atom and volumes by 1.5% on average. Its competing phases and elements may have used any of our builds. Put on one zero, their energies agreed within 0.13 meV per atom in nine of ten, but about one magnetic run in fifty ended in another state."}, "notes": ["A learned potential took the relaxation's first steps, and DFT finished it. No distortion of lower symmetry was looked for, except any that an order of spins or orbitals brings, so the crystal may be unstable against one.", "The values with spin–orbit coupling rest on a further run, with no atom moved. All the others leave it out.", "The hull is built from a list of measured and predicted phases of these elements, in the same method. Most of those were relaxed by a learned potential and then loosely by DFT, which in a few left the potential's cell as it was.", "In our tests the cohesive energies of 22 transition metals missed by 0.4 eV per atom on average, and a compound carries its elements' errors in proportion.", "The states at the Fermi level are averaged over about 0.1 eV.", "The formation energy is relative to hcp Sc (ferromagnetic in r²SCAN, unlike the real metal; the moments lower that metal by about 40 meV per Sc atom), hcp Hf and fcc Ag.", "Our list of phases has no other structure of this formula, so none was compared."], "values": {"formation_energy_eV_per_atom": -0.101, "energy_above_hull_meV_per_atom": 46, "cohesive_energy_eV_per_atom": 4.42, "band_gap_eV": 0.0, "states_at_fermi_level_per_eV_per_atom": 0.96, "unenhanced_sommerfeld_coefficient_mJ_per_K2_per_mol_of_atoms": 2.26, "density_g_per_cm3": 7.26, "volume_Å3_per_atom": 21.52, "magnetic_order": "none", "formation_energy_with_spin_orbit_eV_per_atom": -0.106, "band_gap_with_spin_orbit_eV": 0.0, "states_at_fermi_level_with_spin_orbit_per_eV_per_atom": 0.89, "dimensions_of_bonding": 3, "is_polar": false, "nearest_neighbours_Å": {"Sc–Ag": 3.0, "Sc–Hf": 3.18}, "neighbours": {"Sc": "4 Ag at 3.00 Å, 4 Hf at 3.18 Å and 4 Sc at 3.21 Å [cuboctahedron]", "Hf": "8 Sc at 3.18 Å and 4 Hf at 3.21 Å [cuboctahedron]", "Ag": "8 Sc at 3.00 Å and 4 Ag at 3.21 Å [cuboctahedron]"}, "lowest_mixture_of_other_formulas": [{"formula": "Sc2Ag", "space_group": "Fd-3m", "share_of_atoms": 0.7, "formation_energy_eV_per_atom": -0.195, "structure_is_from": "Alexandria"}, {"formula": "ScHf15", "space_group": "P-6m2", "share_of_atoms": 0.267, "formation_energy_eV_per_atom": -0.004, "structure_is_by_analogy": true}, {"formula": "ScAg", "space_group": "Pm-3m", "share_of_atoms": 0.033, "formation_energy_eV_per_atom": -0.266, "structure_is_from": "the Materials Project"}], "energy_above_that_mixture_meV_per_atom": 46}, "structure": {"cell": {"a": 3.211, "c": 8.351}, "sites": [["Sc", "2g", 0, 0, 0.2658], ["Hf", "1c", 0.5, 0.5, 0], ["Ag", "1d", 0.5, 0.5, 0.5]], "relaxed_in": "r²SCAN", "before_relaxation": {"source": "a calculated one from the Alexandria database", "space_group": "P4/mmm", "cell": {"a": 3.226, "c": 8.314}, "sites": [["Sc", "2g", 0, 0, 0.2635], ["Hf", "1c", 0.5, 0.5, 0], ["Ag", "1d", 0.5, 0.5, 0.5]]}}, "notes_on_the_results": {"notes": ["No lower state came from starting with parallel or opposed spins."]}, "run_times": {"relaxation_and_ground_state": ["The learned potential PET-MAD, first guess at the structure, which DFT may not use (4 atoms): 12 s on 4 vCPUs (AMD EPYC).", "r²SCAN single point, 17 runs: from 4 s (4 atoms, 384 k-points, light settings) to 26 s (8 atoms, 243 k-points, spin-polarised, light settings) on 4 vCPUs (AMD EPYC), summing to 3.5 min.", "r²SCAN relaxation (4 atoms, 432 k-points, 5 steps): 9 s on 4 vCPUs (AMD EPYC).", "r²SCAN relaxation (4 atoms, 2,420 k-points, 4 steps): 14 s on 16 vCPUs (AMD EPYC).", "r²SCAN single point with band energies (4 atoms, 486 k-points, bands at 234 k-points): 8 s on 4 vCPUs (AMD EPYC).", "r²SCAN single point with density of states (4 atoms, 1,600 k-points): 15 s on 4 vCPUs (AMD EPYC).", "r²SCAN+SOC single point with density of states (4 atoms, 1,600 k-points): 18 s on 16 vCPUs (AMD EPYC).", "Together these used 25 vCPU-minutes."]}}